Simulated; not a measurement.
{"formula": "SrLa3Cr4O12", "space_group": "Cm", "property": "band gap", "method": {"name": "HSE06, without phonons or spin–orbit coupling", "program": "dft", "known_error": "In our tests HSE06 left no gap in two magnets that are measured to have one of about 1 eV or more."}, "notes": ["The calculation keeps the crystal's symmetry, so it could miss a gap that needs orbitals or charges to order, or atoms to pair.", "The remaining notes are on the crystal's structure and ground state.", "r²SCAN+U can choose the wrong magnetic order, or give one to a crystal that really has none."], "caution": "The crystal's structure or ground state is in some doubt; see the notes after the results.", "structure": {"cell": {"a": 7.792, "b": 7.65, "c": 7.78, "beta": 90.5}, "sites": [["Sr", "2a", 0, 0, 0], ["La", "2a", 0.0008, 0, 0.4942], ["La", "2a", 0.4947, 0, 0.4981], ["La", "2a", 0.5034, 0, 0.9945], ["Cr", "4b", 0.2491, 0.2499, 0.2462], ["Cr", "4b", 0.2489, 0.2498, 0.7487], ["O", "2a", 0.2262, 0, 0.7753], ["O", "2a", 0.2864, 0, 0.2187], ["O", "2a", 0.7161, 0, 0.2806], ["O", "2a", 0.7745, 0, 0.7094], ["O", "4b", 0.2446, 0.2829, 0.9977], ["O", "4b", 0.2488, 0.2152, 0.4974], ["O", "4b", 0.4992, 0.2182, 0.7444], ["O", "4b", 0.4989, 0.2806, 0.2554]], "relaxed_in": "r²SCAN+U (U = 1 eV on Cr)", "starting_structure": "a calculated one from the Materials Project"}, "values": {"band_gap_eV": 0.0, "sizes_of_the_largest_moments_within_atomic_spheres_μB": {"Cr": 2.29}}, "ground_state": {"method": "r²SCAN+U", "program": "dft", "energy_above_hull_meV_per_atom": 7, "band_gap_eV": 0.0, "magnetic_order": "antiferromagnetic"}, "notes_on_the_results": {"notes": ["The remaining notes are on the crystal's structure and ground state.", "The crystal's relaxation began in space group P1 with 20 atoms in the primitive cell, and ended within 0.03 Å of the higher symmetry of space group Cm.", "The ground state's Fermi level lies about 0.3 eV below a gap of about 2.0 eV, with 2 holes between them for every 40 atoms. A functional without exact exchange, or a high symmetry, can spread out a carrier that the real crystal traps.", "The crystal comes out as a metal with its U, which suits insulators: a U favours moments, and an order of charges or orbitals that would open a gap can be missed."]}, "run_times": {"this_property": ["HSE06 single point with band energies, 2 runs (40 atoms, 36 k-points, bands at 12 k-points, spin-polarised): 60 to 71 min each on 32 vCPUs (AMD EPYC).", "PBEsol+U single point, 6 runs (40 atoms, 8 k-points, spin-polarised): 39 to 83 s each on 4 vCPUs (AMD EPYC), summing to 6.5 min.", "PBEsol+U search for the lowest filling of the orbitals (40 atoms, 8 k-points, spin-polarised, light settings): 3.0 min on 16 vCPUs (AMD EPYC).", "Together these used 71 vCPU-hours."]}}